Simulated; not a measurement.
{"formula": "Sc3CS2", "space_group": "C2/m", "property": "band gap", "method": {"name": "HSE06, without phonons or spin–orbit coupling", "program": "dft", "known_error": "In our tests HSE06 closed several narrow gaps, of up to 0.3 eV, and an optical one of 0.75 eV. A zero can also be false where the real crystal has a lower symmetry."}, "notes": ["The calculation keeps the crystal's symmetry, so it could miss a gap that needs orbitals or charges to order, or atoms to pair."], "caution": "The crystal's structure or ground state is in some doubt; see the notes after the results.", "values": {"band_gap_eV": 0.0}, "structure": {"cell": {"a": 6.132, "b": 10.614, "c": 6.268, "beta": 109.12}, "sites": [["Sc", "4i", 0.2889, 0, 0.7847], ["Sc", "8j", 0.2466, 0.3194, 0.7825], ["C", "4g", 0, 0.3328, 0], ["S", "2a", 0, 0, 0], ["S", "2d", 0, 0.5, 0.5], ["S", "4h", 0, 0.1606, 0.5]], "relaxed_in": "r²SCAN", "starting_structure": "a guess, made by putting other elements into another crystal's structure, and relaxing or resizing it with learned potentials"}, "ground_state": {"method": "r²SCAN", "program": "dft", "energy_above_hull_meV_per_atom": 0, "band_gap_eV": 0.0, "magnetic_order": "none"}, "notes_on_the_results": {"notes": ["The remaining notes are on the crystal's structure and ground state.", "Learned potentials relaxed some other structures of this formula and put them higher, and DFT didn't calculate them, so one may still be lower."]}, "run_times": {"this_property": ["HSE06 single point with band energies (12 atoms, 84 k-points, bands at 7 k-points): 24 s on 16 vCPUs (AMD EPYC)."]}}